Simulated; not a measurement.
{"formula": "Cu2VO3(AsO4)", "space_group": "Cm", "property": "band gap", "method": {"name": "HSE06, without phonons or spin–orbit coupling", "program": "dft", "known_error": "In our tests on nine magnetic oxides of copper, HSE06's gap was always wider than the measured one, by 1.4 eV on average."}, "notes": ["Whether the gap is direct is judged in the zone of the magnetic cell, which is twice as large as the crystal's primitive cell and folds its bands.", "Excitations within a partly filled d shell can absorb light far below this gap.", "The remaining notes are on the crystal's structure and ground state.", "r²SCAN can choose the wrong magnetic order, or give one to a crystal that really has none."], "caution": "The crystal's structure or ground state is in some doubt; see the notes after the results.", "values": {"band_gap_eV": 3.63, "gap_type": "direct", "least_direct_gap_eV": 3.63, "sizes_of_the_largest_moments_within_atomic_spheres_μB": {"Cu": 0.76}}, "structure": {"cell": {"a": 7.316, "b": 8.199, "c": 4.986, "beta": 111.84}, "sites": [["Cu", "4b", 0, 0.184, 0], ["V", "2a", 0.3165, 0, 0.5581], ["As", "2a", 0.7281, 0, 0.3752], ["O", "2a", 0.1005, 0, 0.2468], ["O", "2a", 0.5118, 0, 0.4332], ["O", "2a", 0.9092, 0, 0.7094], ["O", "4b", 0.2277, 0.3289, 0.1892], ["O", "4b", 0.3279, 0.1642, 0.7586]], "relaxed_in": "r²SCAN", "starting_structure": "a calculated one from the Open Quantum Materials Database"}, "ground_state": {"method": "r²SCAN", "program": "dft", "energy_above_hull_meV_per_atom": 10, "band_gap_eV": 1.33, "magnetic_order": "antiferromagnetic"}, "notes_on_the_results": {"notes": ["The remaining notes are on the crystal's structure and ground state.", "The crystal's relaxation moved far from the starting structure."]}, "run_times": {"this_property": ["HSE06 single point with band energies (22 atoms, 36 k-points, bands at 9 k-points, spin-polarised): 97 s on 16 vCPUs (AMD EPYC)."]}}